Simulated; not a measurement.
{"material": "Si₀.₃₇₅Ge₀.₆₂₅/Ge₀.₉₃₇₅Sn₀.₀₆₂₅ on Si₀.₃₇₅Ge₀.₆₂₅(110)", "family": "junctions of silicon, germanium and tin", "design": {"substrate": "Si0.375Ge0.625", "face": "110", "first": "Si0.375Ge0.625", "second": "Ge0.9375Sn0.0625"}, "junction": "Si₀.₃₇₅Ge₀.₆₂₅/Ge₀.₉₃₇₅Sn₀.₀₆₂₅ on Si₀.₃₇₅Ge₀.₆₂₅(110)", "substrate": "Si0.375Ge0.625", "face": "110", "method": "VASP. Each layer is strained to the substrate's lattice and relaxed in r²SCAN+rVV10. Its band edges are HSE06's, plus the shift that spin–orbit coupling gives the valence edge in r²SCAN. A superlattice of the two, relaxed in r²SCAN, lines them up. An alloy's conduction edge is the centre of its lowest unfolded valley. Its valence edge comes from the centre of its cell's three top levels, split again by the standard three-band formula, with its parents' calculated splitting under this strain and the cell's own strength of spin–orbit coupling.", "check_against_measurements": {"summary": "Against 19 measured junctions on (001), the barrier for holes missed by 0.10 eV on average, which passed narrowly. Most were measured by only one laboratory each, 17 have pure silicon as one side, and only three differ in tin, by up to 10%. The four barriers for electrons all join silicon to alloys with at most 35% germanium, so those in germanium-rich or tin alloys are unchecked, as are junctions of germanium with its tin alloys, the (110) face and the gaps.", "properties": {"barrier for holes": {"bar": "met", "least_change_taken_as_resolved": "0.2 eV"}, "barrier for electrons": {"bar": "missed, with only four measured junctions against the six needed, though those were 0.05 eV off on average", "least_change_taken_as_resolved": "0.2 eV"}}}, "limits": "The atoms are at rest and the interfaces abrupt. Each layer is taken as coherent and uniform, whether or not it could be grown so. This method's gaps are mostly too small, by up to about 0.3 eV in cubic III–V compounds, 0.5 in cubic II–VI ones and 0.9 in ZnO, so it can close a narrow gap that is really open. Against the centre of the top levels in cells of 256 atoms, in r²SCAN without spin–orbit coupling, an alloy's valence edge was mostly within 0.04 eV, but up to 0.12 too low in alloys of very unlike anions, whose highest, partly localised level lay up to 0.18 above it. The small cell also mixes the valleys, so the conduction edge can lie 0.3 eV above the cell's lowest level, and is then uncertain by about 0.1.", "definition": "A barrier is the step in energy that a carrier meets in passing from the first layer into the second, as the mean of the superlattice's two interfaces. For electrons it is the second layer's conduction edge less the first's, and for holes the first layer's valence edge less the second's.", "barriers_eV": {"HSE06": {"electrons": -0.107, "holes": -0.507}, "HSE06 with spin–orbit coupling": {"electrons": -0.107, "holes": -0.527}}, "alignment_as_calculated": "of type I, with both carriers in the second layer, though its smaller barrier is near enough to zero for the method's error to change the type", "first_layer": {"material": "Si0.375Ge0.625", "cell": "one special quasirandom structure of 32 atoms", "unstrained_a_by_Vegards_law_A": 5.568, "mean_strain_in_plane_percent": 0.0, "strain_along_growth_axis_percent": -0.22, "mean_tensile_stress_in_plane_GPa": 0.2, "mean_bond_lengths_A": {"Ge–Ge": 2.439, "Si–Ge": 2.398, "Si–Si": 2.366}, "band_gap_eV": {"HSE06": 1.027, "HSE06 with spin–orbit coupling": 0.958}, "HSE06_valleys_above_conduction_edge_eV": {"Δ": [0.03, 0.03, 0.0], "X": [0.14, 0.14, 0.09], "L": [0.27, 0.23, 0.29, 0.3], "Γ": [1.08]}, "splitting_of_top_two_valence_bands_from_its_parents_under_this_strain_eV": 0.0, "small_cells_own_highest_level_above_the_valence_edge_eV": 0.011, "structure_before_relaxing": {"cell_A": [[7.874, 0.0, 0.0], [0.0, 11.136, 0.0], [0.0, 0.0, 7.874]], "symbols": ["Si", "Ge", "Ge", "Ge", "Si", "Si", "Si", "Ge", "Ge", "Ge", "Si", "Ge", "Ge", "Ge", "Ge", "Si", "Si", "Ge", "Si", "Ge", "Si", "Ge", "Ge", "Si", "Ge", "Ge", "Ge", "Ge", "Ge", "Si", "Ge", "Si"], "positions_A": [[0.0, 0.0, 0.984], [0.0, 1.392, 2.953], [1.969, 2.784, 2.953], [1.969, 4.176, 0.984], [0.0, 0.0, 4.921], [0.0, 1.392, 6.89], [1.969, 2.784, 6.89], [1.969, 4.176, 4.921], [0.0, 5.568, 0.984], [0.0, 6.96, 2.953], [1.969, 8.352, 2.953], [1.969, 9.744, 0.984], [0.0, 5.568, 4.921], [0.0, 6.96, 6.89], [1.969, 8.352, 6.89], [1.969, 9.744, 4.921], [3.937, 0.0, 0.984], [3.937, 1.392, 2.953], [5.906, 2.784, 2.953], [5.906, 4.176, 0.984], [3.937, 0.0, 4.921], [3.937, 1.392, 6.89], [5.906, 2.784, 6.89], [5.906, 4.176, 4.921], [3.937, 5.568, 0.984], [3.937, 6.96, 2.953], [5.906, 8.352, 2.953], [5.906, 9.744, 0.984], [3.937, 5.568, 4.921], [3.937, 6.96, 6.89], [5.906, 8.352, 6.89], [5.906, 9.744, 4.921]]}, "structure_after_relaxing": {"cell_A": [[7.874, 0.0, 0.0], [0.0, 11.136, 0.0], [0.0, 0.0, 7.857]], "symbols": ["Si", "Ge", "Ge", "Ge", "Si", "Si", "Si", "Ge", "Ge", "Ge", "Si", "Ge", "Ge", "Ge", "Ge", "Si", "Si", "Ge", "Si", "Ge", "Si", "Ge", "Ge", "Si", "Ge", "Ge", "Ge", "Ge", "Ge", "Si", "Ge", "Si"], "positions_A": [[0.001, 0.026, 0.958], [-0.03, 1.366, 2.957], [1.973, 2.76, 2.949], [1.969, 4.143, 0.946], [0.004, -0.021, 4.935], [0.024, 1.359, 6.864], [1.944, 2.73, 6.87], [1.969, 4.142, 4.945], [0.003, 5.573, 0.987], [0.028, 6.996, 2.96], [1.966, 8.398, 2.977], [1.969, 9.773, 1.005], [-0.024, 5.537, 4.906], [-0.009, 6.973, 6.863], [1.995, 8.368, 6.844], [1.969, 9.771, 4.89], [3.937, 0.011, 0.986], [3.968, 1.365, 2.958], [5.902, 2.78, 2.975], [5.904, 4.15, 1.005], [3.934, -0.036, 4.907], [3.911, 1.358, 6.864], [5.932, 2.753, 6.846], [5.904, 4.147, 4.89], [3.933, 5.591, 0.956], [3.911, 6.996, 2.959], [5.91, 8.404, 2.973], [5.907, 9.796, 0.97], [3.961, 5.555, 4.937], [3.944, 6.972, 6.862], [5.877, 8.376, 6.847], [5.906, 9.793, 4.922]]}}, "second_layer": {"material": "Ge0.9375Sn0.0625", "cell": "one special quasirandom structure of 32 atoms", "unstrained_a_by_Vegards_law_A": 5.705, "mean_strain_in_plane_percent": -2.4, "strain_along_growth_axis_percent": 1.37, "mean_tensile_stress_in_plane_GPa": -4.4, "mean_bond_lengths_A": {"Ge–Ge": 2.428, "Ge–Sn": 2.553}, "band_gap_eV": {"HSE06": 0.413, "HSE06 with spin–orbit coupling": 0.325}, "HSE06_valleys_above_conduction_edge_eV": {"L": [0.48, 0.48, 0.01, 0.0], "Δ": [0.47, 0.47, 0.16], "X": [0.58, 0.62, 0.17], "Γ": [0.32]}, "splitting_of_top_two_valence_bands_from_its_parents_under_this_strain_eV": 0.139, "small_cells_own_highest_level_above_the_valence_edge_eV": 0.002, "structure_before_relaxing": {"cell_A": [[7.874, 0.0, 0.0], [0.0, 11.136, 0.0], [0.0, 0.0, 8.187]], "symbols": ["Ge", "Ge", "Ge", "Ge", "Ge", "Ge", "Ge", "Ge", "Ge", "Ge", "Ge", "Ge", "Ge", "Sn", "Ge", "Ge", "Ge", "Ge", "Ge", "Ge", "Ge", "Ge", "Ge", "Ge", "Ge", "Ge", "Ge", "Ge", "Ge", "Ge", "Ge", "Sn"], "positions_A": [[0.0, 0.0, 1.023], [0.0, 1.392, 3.07], [1.969, 2.784, 3.07], [1.969, 4.176, 1.023], [0.0, 0.0, 5.117], [0.0, 1.392, 7.163], [1.969, 2.784, 7.163], [1.969, 4.176, 5.117], [0.0, 5.568, 1.023], [0.0, 6.96, 3.07], [1.969, 8.352, 3.07], [1.969, 9.744, 1.023], [0.0, 5.568, 5.117], [0.0, 6.96, 7.163], [1.969, 8.352, 7.163], [1.969, 9.744, 5.117], [3.937, 0.0, 1.023], [3.937, 1.392, 3.07], [5.906, 2.784, 3.07], [5.906, 4.176, 1.023], [3.937, 0.0, 5.117], [3.937, 1.392, 7.163], [5.906, 2.784, 7.163], [5.906, 4.176, 5.117], [3.937, 5.568, 1.023], [3.937, 6.96, 3.07], [5.906, 8.352, 3.07], [5.906, 9.744, 1.023], [3.937, 5.568, 5.117], [3.937, 6.96, 7.163], [5.906, 8.352, 7.163], [5.906, 9.744, 5.117]]}, "structure_after_relaxing": {"cell_A": [[7.874, 0.0, 0.0], [0.0, 11.136, 0.0], [0.0, 0.0, 8.179]], "symbols": ["Ge", "Ge", "Ge", "Ge", "Ge", "Ge", "Ge", "Ge", "Ge", "Ge", "Ge", "Ge", "Ge", "Sn", "Ge", "Ge", "Ge", "Ge", "Ge", "Ge", "Ge", "Ge", "Ge", "Ge", "Ge", "Ge", "Ge", "Ge", "Ge", "Ge", "Ge", "Sn"], "positions_A": [[0.004, 0.014, 1.024], [0.016, 1.401, 3.054], [1.986, 2.797, 3.054], [1.984, 4.131, 1.039], [0.084, 0.09, 5.113], [0.016, 1.4, 7.171], [1.968, 2.822, 7.171], [1.984, 4.142, 5.095], [0.015, 5.482, 1.109], [0.02, 6.92, 3.045], [1.974, 8.368, 3.064], [1.985, 9.752, 1.034], [-0.003, 5.509, 5.017], [0.016, 6.915, 7.168], [2.048, 8.451, 7.151], [1.989, 9.764, 5.093], [3.935, 0.038, 1.041], [3.923, 1.396, 3.056], [5.889, 2.775, 3.066], [5.887, 4.139, 1.038], [3.861, 0.115, 5.102], [3.923, 1.405, 7.174], [5.908, 2.8, 7.156], [5.888, 4.139, 5.093], [3.916, 5.56, 1.021], [3.921, 6.92, 3.049], [5.906, 8.286, 2.977], [5.89, 9.754, 1.045], [3.937, 5.586, 5.111], [3.912, 6.93, 7.174], [5.815, 8.368, 7.259], [5.895, 9.735, 5.1]]}}, "superlattice_before_relaxing": {"cell_A": [[7.874, 0.0, 0.0], [0.0, 11.136, 0.0], [0.0, 0.0, 32.072]], "symbols": ["Si", "Ge", "Ge", "Ge", "Si", "Si", "Si", "Ge", "Ge", "Ge", "Si", "Ge", "Ge", "Ge", "Ge", "Si", "Si", "Ge", "Si", "Ge", "Si", "Ge", "Ge", "Si", "Ge", "Ge", "Ge", "Ge", "Ge", "Si", "Ge", "Si", "Si", "Ge", "Ge", "Ge", "Si", "Si", "Si", "Ge", "Ge", "Ge", "Si", "Ge", "Ge", "Ge", "Ge", "Si", "Si", "Ge", "Si", "Ge", "Si", "Ge", "Ge", "Si", "Ge", "Ge", "Ge", "Ge", "Ge", "Si", "Ge", "Si", "Ge", "Ge", "Ge", "Ge", "Ge", "Ge", "Ge", "Ge", "Ge", "Ge", "Ge", "Ge", "Ge", "Sn", "Ge", "Ge", "Ge", "Ge", "Ge", "Ge", "Ge", "Ge", "Ge", "Ge", "Ge", "Ge", "Ge", "Ge", "Ge", "Ge", "Ge", "Sn", "Ge", "Ge", "Ge", "Ge", "Ge", "Ge", "Ge", "Ge", "Ge", "Ge", "Ge", "Ge", "Ge", "Sn", "Ge", "Ge", "Ge", "Ge", "Ge", "Ge", "Ge", "Ge", "Ge", "Ge", "Ge", "Ge", "Ge", "Ge", "Ge", "Ge", "Ge", "Sn"], "positions_A": [[0.001, 0.026, 0.958], [7.844, 1.366, 2.957], [1.973, 2.76, 2.949], [1.969, 4.143, 0.946], [0.004, 11.115, 4.935], [0.024, 1.359, 6.864], [1.944, 2.73, 6.87], [1.969, 4.142, 4.945], [0.003, 5.573, 0.987], [0.028, 6.996, 2.96], [1.966, 8.398, 2.977], [1.969, 9.773, 1.005], [7.85, 5.537, 4.906], [7.865, 6.973, 6.863], [1.995, 8.368, 6.844], [1.969, 9.771, 4.89], [3.937, 0.011, 0.986], [3.968, 1.365, 2.958], [5.902, 2.78, 2.975], [5.904, 4.15, 1.005], [3.934, 11.1, 4.907], [3.911, 1.358, 6.864], [5.932, 2.753, 6.846], [5.904, 4.147, 4.89], [3.933, 5.591, 0.956], [3.911, 6.996, 2.959], [5.91, 8.404, 2.973], [5.907, 9.796, 0.97], [3.961, 5.555, 4.937], [3.944, 6.972, 6.862], [5.877, 8.376, 6.847], [5.906, 9.793, 4.922], [0.001, 0.026, 8.815], [7.844, 1.366, 10.814], [1.973, 2.76, 10.806], [1.969, 4.143, 8.803], [0.004, 11.115, 12.792], [0.024, 1.359, 14.721], [1.944, 2.73, 14.727], [1.969, 4.142, 12.802], [0.003, 5.573, 8.844], [0.028, 6.996, 10.817], [1.966, 8.398, 10.834], [1.969, 9.773, 8.862], [7.85, 5.537, 12.763], [7.865, 6.973, 14.72], [1.995, 8.368, 14.701], [1.969, 9.771, 12.747], [3.937, 0.011, 8.843], [3.968, 1.365, 10.815], [5.902, 2.78, 10.832], [5.904, 4.15, 8.862], [3.934, 11.1, 12.764], [3.911, 1.358, 14.721], [5.932, 2.753, 14.703], [5.904, 4.147, 12.747], [3.933, 5.591, 8.813], [3.911, 6.996, 10.816], [5.91, 8.404, 10.83], [5.907, 9.796, 8.827], [3.961, 5.555, 12.794], [3.944, 6.972, 14.719], [5.877, 8.376, 14.704], [5.906, 9.793, 12.779], [0.004, 0.014, 16.738], [0.016, 1.401, 18.768], [1.986, 2.797, 18.768], [1.984, 4.131, 16.753], [0.084, 0.09, 20.827], [0.016, 1.4, 22.885], [1.968, 2.822, 22.885], [1.984, 4.142, 20.809], [0.015, 5.482, 16.823], [0.02, 6.92, 18.759], [1.974, 8.368, 18.778], [1.985, 9.752, 16.748], [7.872, 5.509, 20.731], [0.016, 6.915, 22.882], [2.048, 8.451, 22.865], [1.989, 9.764, 20.807], [3.935, 0.038, 16.755], [3.923, 1.396, 18.77], [5.889, 2.775, 18.78], [5.887, 4.139, 16.752], [3.861, 0.115, 20.816], [3.923, 1.405, 22.888], [5.908, 2.8, 22.87], [5.888, 4.139, 20.807], [3.916, 5.56, 16.735], [3.921, 6.92, 18.763], [5.906, 8.286, 18.691], [5.89, 9.754, 16.759], [3.937, 5.586, 20.825], [3.912, 6.93, 22.888], [5.815, 8.368, 22.973], [5.895, 9.735, 20.814], [0.004, 0.014, 24.917], [0.016, 1.401, 26.947], [1.986, 2.797, 26.947], [1.984, 4.131, 24.932], [0.084, 0.09, 29.006], [0.016, 1.4, 31.064], [1.968, 2.822, 31.064], [1.984, 4.142, 28.988], [0.015, 5.482, 25.002], [0.02, 6.92, 26.938], [1.974, 8.368, 26.957], [1.985, 9.752, 24.927], [7.872, 5.509, 28.91], [0.016, 6.915, 31.061], [2.048, 8.451, 31.044], [1.989, 9.764, 28.986], [3.935, 0.038, 24.934], [3.923, 1.396, 26.949], [5.889, 2.775, 26.959], [5.887, 4.139, 24.931], [3.861, 0.115, 28.995], [3.923, 1.405, 31.067], [5.908, 2.8, 31.049], [5.888, 4.139, 28.986], [3.916, 5.56, 24.914], [3.921, 6.92, 26.942], [5.906, 8.286, 26.87], [5.89, 9.754, 24.938], [3.937, 5.586, 29.004], [3.912, 6.93, 31.067], [5.815, 8.368, 31.152], [5.895, 9.735, 28.993]]}, "superlattice_after_relaxing": {"cell_A": [[7.874, 0.0, 0.0], [0.0, 11.136, 0.0], [0.0, 0.0, 32.072]], "symbols": ["Si", "Ge", "Ge", "Ge", "Si", "Si", "Si", "Ge", "Ge", "Ge", "Si", "Ge", "Ge", "Ge", "Ge", "Si", "Si", "Ge", "Si", "Ge", "Si", "Ge", "Ge", "Si", "Ge", "Ge", "Ge", "Ge", "Ge", "Si", "Ge", "Si", "Si", "Ge", "Ge", "Ge", "Si", "Si", "Si", "Ge", "Ge", "Ge", "Si", "Ge", "Ge", "Ge", "Ge", "Si", "Si", "Ge", "Si", "Ge", "Si", "Ge", "Ge", "Si", "Ge", "Ge", "Ge", "Ge", "Ge", "Si", "Ge", "Si", "Ge", "Ge", "Ge", "Ge", "Ge", "Ge", "Ge", "Ge", "Ge", "Ge", "Ge", "Ge", "Ge", "Sn", "Ge", "Ge", "Ge", "Ge", "Ge", "Ge", "Ge", "Ge", "Ge", "Ge", "Ge", "Ge", "Ge", "Ge", "Ge", "Ge", "Ge", "Sn", "Ge", "Ge", "Ge", "Ge", "Ge", "Ge", "Ge", "Ge", "Ge", "Ge", "Ge", "Ge", "Ge", "Sn", "Ge", "Ge", "Ge", "Ge", "Ge", "Ge", "Ge", "Ge", "Ge", "Ge", "Ge", "Ge", "Ge", "Ge", "Ge", "Ge", "Ge", "Sn"], "positions_A": [[-0.001, 0.021, 0.968], [7.837, 1.353, 2.975], [1.979, 2.724, 2.988], [1.985, 4.141, 1.024], [0.003, 11.109, 4.958], [0.025, 1.358, 6.882], [1.942, 2.731, 6.891], [1.964, 4.141, 4.963], [0.004, 5.499, 1.102], [0.022, 7.01, 2.997], [1.968, 8.405, 2.978], [1.986, 9.806, 1.011], [7.849, 5.544, 4.939], [7.866, 6.966, 6.899], [1.995, 8.361, 6.861], [1.966, 9.764, 4.904], [3.937, 0.053, 0.987], [3.974, 1.35, 2.993], [5.894, 2.765, 2.999], [5.884, 4.13, 1.029], [3.934, 11.083, 4.935], [3.908, 1.357, 6.881], [5.931, 2.752, 6.859], [5.906, 4.149, 4.903], [3.925, 5.582, 0.995], [3.914, 7.01, 2.977], [5.906, 8.42, 3.004], [5.888, 9.82, 1.006], [3.959, 5.554, 4.951], [3.942, 6.964, 6.883], [5.877, 8.364, 6.877], [5.907, 9.788, 4.961], [0.0, 0.022, 8.831], [7.843, 1.359, 10.832], [1.973, 2.751, 10.833], [1.969, 4.136, 8.83], [0.003, 11.107, 12.809], [0.021, 1.36, 14.726], [1.944, 2.714, 14.748], [1.969, 4.136, 12.828], [0.004, 5.566, 8.875], [0.029, 6.993, 10.842], [1.966, 8.396, 10.854], [1.969, 9.77, 8.879], [7.85, 5.529, 12.783], [7.863, 6.966, 14.735], [1.995, 8.349, 14.714], [1.97, 9.768, 12.769], [3.937, 0.009, 8.859], [3.968, 1.357, 10.834], [5.901, 2.772, 10.85], [5.903, 4.144, 8.882], [3.936, 11.091, 12.781], [3.917, 1.359, 14.726], [5.933, 2.752, 14.718], [5.904, 4.142, 12.761], [3.931, 5.585, 8.837], [3.909, 6.992, 10.841], [5.909, 8.398, 10.849], [5.905, 9.793, 8.848], [3.961, 5.548, 12.82], [3.946, 6.963, 14.749], [5.877, 8.367, 14.711], [5.905, 9.788, 12.794], [0.007, 0.022, 16.727], [0.022, 1.414, 18.751], [1.98, 2.832, 18.728], [1.968, 4.132, 16.674], [0.084, 0.096, 20.804], [0.016, 1.4, 22.867], [1.969, 2.821, 22.861], [1.988, 4.145, 20.788], [0.016, 5.557, 16.706], [0.027, 6.906, 18.718], [1.971, 8.362, 18.781], [1.966, 9.718, 16.746], [7.871, 5.502, 20.695], [0.015, 6.922, 22.842], [2.05, 8.459, 22.849], [1.993, 9.773, 20.795], [3.934, -0.008, 16.753], [3.917, 1.41, 18.732], [5.895, 2.79, 18.755], [5.907, 4.16, 16.727], [3.862, 0.133, 20.787], [3.925, 1.406, 22.869], [5.909, 2.801, 22.857], [5.886, 4.135, 20.794], [3.922, 5.569, 16.695], [3.916, 6.907, 18.743], [5.91, 8.269, 18.654], [5.911, 9.732, 16.719], [3.94, 5.588, 20.811], [3.914, 6.939, 22.866], [5.816, 8.381, 22.94], [5.892, 9.739, 20.769], [0.005, 0.02, 24.902], [0.015, 1.407, 26.934], [1.986, 2.804, 26.924], [1.984, 4.136, 24.905], [0.084, 0.097, 28.994], [0.022, 1.396, 31.063], [1.967, 2.838, 31.042], [1.984, 4.149, 28.963], [0.016, 5.493, 24.969], [0.019, 6.925, 26.913], [1.974, 8.373, 26.941], [1.984, 9.755, 24.913], [7.871, 5.517, 28.889], [0.02, 6.92, 31.044], [2.049, 8.47, 31.033], [1.989, 9.769, 28.968], [3.935, 0.041, 24.916], [3.924, 1.401, 26.933], [5.889, 2.784, 26.942], [5.889, 4.147, 24.913], [3.862, 0.121, 28.982], [3.916, 1.402, 31.063], [5.907, 2.798, 31.035], [5.888, 4.142, 28.975], [3.917, 5.567, 24.891], [3.922, 6.925, 26.919], [5.906, 8.294, 26.849], [5.892, 9.759, 24.914], [3.938, 5.593, 28.98], [3.91, 6.939, 31.037], [5.817, 8.373, 31.147], [5.896, 9.736, 28.981]]}, "run_times": ["r²SCAN+rVV10 relaxation of a strained layer in VASP, 2 runs (32 atoms): 1,905 to 2,425 s each on 16 vCPUs (AMD EPYC, Intel Xeon).", "r²SCAN and HSE06 levels of a strained layer in VASP, 2 runs (32 atoms): 1,877 to 3,169 s each on 16 vCPUs (Intel Xeon).", "r²SCAN levels of a strained layer, without and with spin–orbit coupling, in VASP, 2 runs (32 atoms): 745 to 1,112 s each on 16 vCPUs (AMD EPYC, Intel Xeon).", "r²SCAN relaxation of the superlattice in VASP (128 atoms): 2,762 s on 60 vCPUs (AMD EPYC)."]}